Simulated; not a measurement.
{"formula": "Ta2Ru3Sn2", "space_group": "R3m", "property": "Mössbauer parameters", "of": {"nucleus": "99Ru"}, "method": {"name": "r²SCAN", "program": "dft", "known_error": "In our tests its isomer shifts missed 11 measured ones by 0.06 mm/s on average, of a range of 1.9."}, "notes": ["The parameters are for atoms at rest. Velocities are for the γ ray of 89.4 keV. The coupling is eQVzz, for the excited level's tabulated quadrupole moment Q of +231 mb (Stone, IAEA, INDC(NDS)-0833, 2021). A site's number counts its element's sites in the structure's order.", "The isomer shift is against Ru metal, from the density at the nucleus by a straight line that is fitted to the measured shifts of 11 sites. Four of those are complex ions, which we calculated in salts of our own choice. We haven't compared this nucleus's calculated couplings with measured ones.", "Spin–orbit coupling is left out, which can move the gradients at and beside Ta and Sn. In our tests it moved some heavy elements' by next to nothing, and Bi's in Bi₂Se₃ by over half.", "The remaining notes are on the crystal's structure and ground state.", "In an intermetallic compound, boride, carbide or silicide of a transition metal, the gap in r²SCAN can be too wide as well as too narrow."], "values": {"sites": {"Ru1": {"isomer_shift_mm_per_s": -0.23, "quadrupole_coupling_mm_per_s": 0.23, "Vzz_1e21_V_per_m2": 2.96, "asymmetry": 0, "Vzz_axis": "along c (along its bonds to Sn and Ta)"}, "Ru2": {"isomer_shift_mm_per_s": -0.27, "quadrupole_coupling_mm_per_s": -0.09, "Vzz_1e21_V_per_m2": -1.22, "asymmetry": 0, "Vzz_axis": "along c (along its bonds to Sn and Ta)"}, "Ru3": {"isomer_shift_mm_per_s": -0.5, "quadrupole_coupling_mm_per_s": -0.07, "Vzz_1e21_V_per_m2": -0.9, "asymmetry": 0, "Vzz_axis": "along c (along its bonds to Sn and Ta)"}}, "mean_isomer_shift_mm_per_s": -0.33}, "structure": {"cell": {"a": 4.431, "c": 21.524}, "sites": [["Ta", "3a", 0, 0, 0], ["Ta", "3a", 0, 0, 0.4939], ["Ru", "3a", 0, 0, 0.1239], ["Ru", "3a", 0, 0, 0.6198], ["Ru", "3a", 0, 0, 0.8724], ["Sn", "3a", 0, 0, 0.254], ["Sn", "3a", 0, 0, 0.743]], "relaxed_in": "r²SCAN", "starting_structure": "a calculated one from the Open Quantum Materials Database"}, "ground_state": {"method": "r²SCAN", "program": "dft", "energy_above_hull_meV_per_atom": 0, "magnetic_order": "none"}, "notes_on_the_results": {"notes": ["By Löwdin's projections, Ru1's d orbitals hold 7.50 electrons, and dxy + dx²−y² − (dxz + dyz)/2 − dz² is +0.07, with z along the axis of Vzz; Ru2's d orbitals hold 7.52 electrons, and dxy + dx²−y² − (dxz + dyz)/2 − dz² is −0.01, with z along the axis of Vzz; Ru3's d orbitals hold 7.49 electrons, and dxy + dx²−y² − (dxz + dyz)/2 − dz² is −0.03, with z along the axis of Vzz. These counts move charge from anions to cations, so they compare only between sites with like neighbours, and to about 0.03 electron. A positive imbalance makes Vzz more positive, but uneven p orbitals, which aren't counted, often outweigh it."]}, "run_times": {"this_property": ["r²SCAN single point with electric field gradients (7 atoms, 338 k-points): 12 s on 4 vCPUs (AMD EPYC).", "r²SCAN single point (7 atoms, 338 k-points): 17 s on 4 vCPUs (AMD EPYC).", "Together these used 1.9 vCPU-minutes."]}}